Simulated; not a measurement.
{"formula": "Pd", "space_group": "Fm-3m", "property": "the elastic constants, and the bulk, shear and Young's moduli", "method": {"name": "small strains, starting from the crystal as relaxed in BEEF-vdW", "program": "VASP 6.6.1", "run_in": "BEEF-vdW", "as_run": ["VASP strained the relaxed crystal, in BEEF-vdW."], "in_general": "The cell is strained slightly along each independent direction, its atoms are relaxed, and the elastic constants are read from the stresses, in the ground state's own method and magnetic order. The moduli are Hill's means for a dense polycrystal at 0 K. They say how a perfect crystal gives at first, and nothing of when it yields or breaks. Our DFT code, VASP or ABINIT gives the forces and stresses, and our own scripts fit the constants to them. Outside our DFT code they also relax the atoms, and they correct VASP's stress for its cutoff."}, "notes": ["VASP strained the relaxed crystal, in BEEF-vdW."], "values": {"bulk_modulus_in_GPa": 145, "shear_modulus_in_GPa": 47, "Young's_modulus_in_GPa": 126}, "structure": {"cell": {"a": 3.987}, "sites": [["Pd", "4a", 0, 0, 0]], "relaxed_in": "BEEF-vdW", "starting_structure": "a measured one from the Crystallography Open Database"}, "notes_on_the_results": {"notes": ["Elastic constants in GPa (atoms relaxed under strains of about 2%): C₁₁ = 181, C₁₂ = 127, C₄₄ = 67.5.", "A polycrystal, by Hill's mean: bulk modulus 145 GPa, shear modulus 46.7 GPa, Young's modulus 126 GPa, Poisson's ratio 0.35."]}, "run_times": {"this_calculation": ["The learned potential PET-OMat, finite-difference Hessian to precondition DFT's relaxation, 3 runs (1 atom): 1 s each on 4 vCPUs (AMD EPYC), summing to 3 s.", "VASP, BEEF-vdW relaxation in a fixed cell for the elastic constants, 3 runs (1 atom, 29×29×29 k-mesh, spin-polarised, 1 step): 58 s to 2.6 min each on 16 vCPUs (AMD EPYC), summing to 5.8 min.", "Together these used 92 vCPU-minutes."]}}